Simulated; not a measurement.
{"formula": "CsTiSe3", "space_group": "P-1", "property": "relaxed structure and formation energy", "method": {"name": "r²SCAN+rVV10", "program": "dft"}, "notes": ["A learned potential took the relaxation's first steps, and DFT finished it. No distortion of lower symmetry was looked for, except any that an order of spins or orbitals brings, so the crystal may be unstable against one.", "The hull is built from a list of measured and predicted phases of these elements, in the same method. Most of those were relaxed by a learned potential and then loosely by DFT, which in a few left the potential's cell as it was.", "In our tests the cohesive energies of 22 transition metals missed by 0.4 eV per atom on average, and a compound carries its elements' errors in proportion.", "A label such as Se1 counts that element's sites, in the structure's order.", "The formation energy is relative to bcc Cs, ω-Ti (lower in r²SCAN+rVV10 than its usual form) and trigonal Se."], "caution": "Some of these results are doubtful; see the notes after them.", "values": {"formation_energy_eV_per_atom": -1.307, "energy_above_hull_meV_per_atom": 10, "cohesive_energy_eV_per_atom": 4.07, "band_gap_eV": 0.94, "gap_is_direct": false, "least_direct_gap_eV": 1.04, "density_g_per_cm3": 4.51, "volume_Å3_per_atom": 30.78, "magnetic_order": "none", "dimensions_of_bonding": 3, "is_polar": false, "nearest_neighbours_Å": {"Ti–Se": 2.4, "Se–Se": 2.43, "Cs–Se": 3.59}, "neighbours": {"Cs": "9 Se at 3.59 to 4.31 Å and 1 Cs at 4.15 Å [1 more Se at 4.49 Å]", "Ti": "5 Se at 2.40 to 2.57 Å", "Se1": "1 Se at 2.43 Å, 1 Ti at 2.53 Å (Se–Se–Ti 112°) and 4 Cs (3 at 3.60 to 3.68 and 1 at 4.31 Å)", "Se2": "2 Ti at 2.46 and 2.47 Å (91° apart) and 3 Cs (2 at 3.59 and 1 at 3.89 Å)", "Se3": "2 Ti at 2.40 and 2.57 Å (86° apart) and 2 Cs at 3.68 and 3.70 Å"}, "shortest_distances_of_other_pairs_Å": {"Ti–Ti": 3.41}, "lowest_mixture_of_other_formulas": [{"formula": "Cs2TiSe3", "space_group": "Cmcm", "share_of_atoms": 0.4, "formation_energy_eV_per_atom": -1.516, "structure_is_by_analogy": true}, {"formula": "Cs4Ti3Se14", "space_group": "C2/c", "share_of_atoms": 0.35, "formation_energy_eV_per_atom": -1.097, "structure_is_by_analogy": true}, {"formula": "TiSe2", "space_group": "P-3m1", "share_of_atoms": 0.25, "formation_energy_eV_per_atom": -1.304, "structure_is_from": "the Materials Project"}], "energy_above_that_mixture_meV_per_atom": 10}, "structure": {"cell": {"a": 6.605, "b": 6.875, "c": 8.066, "alpha": 91.42, "beta": 114.04, "gamma": 110.29}, "sites": [["Cs", "2i", 0.2246, 0.163, 0.3858], ["Ti", "2i", 0.2227, 0.507, 0.9326], ["Se", "2i", 0.1944, 0.6066, 0.6269], ["Se", "2i", 0.219, 0.6789, 0.2014], ["Se", "2i", 0.3507, 0.2177, 0.9789]], "relaxed_in": "r²SCAN+rVV10", "before_relaxation": {"source": "a guess, made by putting other elements into another crystal's structure, and relaxing or resizing it with learned potentials", "space_group": "P-1", "cell": {"a": 6.617, "b": 7.852, "c": 7.907, "alpha": 103.72, "beta": 111.95, "gamma": 105.75}, "sites": [["Cs", "2i", 0.2252, 0.176, 0.3447], ["Ti", "2i", 0.2188, 0.5006, 0.9297], ["Se", "2i", 0.1932, 0.5938, 0.645], ["Se", "2i", 0.2134, 0.6856, 0.2261], ["Se", "2i", 0.3516, 0.2444, 0.9353]]}}, "notes_on_the_results": {"notes": ["The crystal's relaxation moved far from the starting structure.", "Through its 5 Se, Ti shares edges with 2 Ti. That count leaves out Cs.", "Another structure of this formula, one built by analogy with a form of CsSnSe₃, in space group P-1 too, lies 4 meV per atom above the crystal, which counts as a tie, and its volume is about 7% larger.", "No lower state came from starting with parallel or opposed spins.", "The band gap is indirect, from the zone-boundary point k = (0.5, −0.5, 0) to the zone-boundary point k = (0.5, 0, −0.5). The least direct gap lies at the zone-boundary point k = (0.5, −0.5, 0). Here k is in the reciprocal axes of the conventional cell.", "At its size, the gap in r²SCAN+rVV10 is typically 20 to 40% too narrow, by our tests, and can be under half the real one."], "on_the_method": {"known_error": "On compounds with a large volume per atom in our tests, it missed measured formation enthalpies by 0.06 eV per atom and volumes by 1.7% on average. Its competing phases and elements may have used any of our builds. Put on one zero, their energies agreed within 0.13 meV per atom in nine of ten, but about one magnetic run in fifty ended in another state."}}, "run_times": {"relaxation_and_ground_state": ["The learned potential PET-MAD, first guess at the structure, which DFT may not use (10 atoms): 9 s on 4 vCPUs (Intel Xeon).", "r²SCAN+rVV10 single point, 2 runs (10 atoms): 19 s (144 k-points) and 20 s (36 k-points, spin-polarised) on 16 vCPUs (Intel Xeon).", "r²SCAN+rVV10 single point, 2 runs (10 atoms, 3×3×3 k-mesh, light settings): 8 s and 19 s (spin-polarised) on 4 vCPUs (Intel Xeon).", "r²SCAN+rVV10 relaxation, 3 runs (10 atoms): from 9 s (80 k-points, 2 steps) to 19 s (36 k-points, 12 steps) on 16 vCPUs (Intel Xeon), summing to 40 s.", "r²SCAN+rVV10 single point with band energies, 2 runs (10 atoms, 80 k-points): 15 s (bands at 37 k-points) and 25 s (bands at 197 k-points) on 16 vCPUs (Intel Xeon).", "Together these used 34 vCPU-minutes."]}}